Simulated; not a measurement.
{"formula": "AlV3O6", "space_group": "C2", "property": "magnetic ground state among collinear orders", "method": {"name": "r²SCAN+U (U = 1 eV on V)", "program": "dft", "known_error": "On oxides and halides with a U in our tests, it told rightly whether a magnet has a net moment or is an antiferromagnet in 158 of 184, missed measured ordered moments by 0.3 μB on average, and gave an order to 10 of 11 that really have none. Its competing phases and elements may have used one too. Put on one zero, their energies agreed within 0.13 meV per atom in nine of ten, but about one magnetic run in fifty ended in another state."}, "notes": ["The moments are spins alone, and a site's is that within a sphere whose radius is about 0.4 of its atom's shortest bond.", "A label such as V2 counts that element's sites, in the structure's order.", "In our tests on oxides, the gap in r²SCAN with a U missed measured ones by 0.5 eV on average, and was about as often too wide as too narrow.", "With a U, an order of the d orbitals can distort a crystal far more than it really does."], "caution": "Some of these results are doubtful; see the notes after them.", "values": {"magnetic_order": "ferrimagnetic", "kind_of_order_is_decided_in_this_method": false, "net_moment_μB_per_formula_unit": 2.0, "magnetisation_T": 0.22, "site_moments_μB": {"V2": 1.65, "V5": -1.41, "V7": 1.47, "V1": 1.48, "V3": 1.41, "V4": -1.42, "V6": 1.37, "O12": 0.03}, "list_of_orders": [{"order": "spins opposed in half of the V–V pairs at 2.79 Å, none at 2.83 Å, 2/3 at 2.89 Å, none at 2.93 Å, half at 2.97 Å and half at 5.08 Å", "energy_meV_per_magnetic_atom": -32}, {"order": "the ground state's order (spins opposed in half of the V–V pairs at 2.79 Å, all at 2.83 Å, 2/3 at 2.89 Å, none at 2.93 Å, half at 2.97 Å and 43% at 5.08 Å)", "energy_meV_per_magnetic_atom": -31}, {"order": "spins opposed in half of the V–V pairs at 2.79 Å, all at 2.83 Å, 2/3 at 2.89 Å, 1/3 at 2.93 Å, half at 2.97 Å and half at 5.08 Å", "energy_meV_per_magnetic_atom": -26}, {"order": "spins opposed in half of the V–V pairs at 2.79 Å, all at 2.83 Å, 2/3 at 2.89 Å, 1/3 at 2.93 Å, half at 2.97 Å and 53% at 5.08 Å", "energy_meV_per_magnetic_atom": -26}, {"order": "spins opposed in all of the V–V pairs at 2.79 Å, none at 2.83 Å, 2/3 at 2.89 Å, 2/3 at 2.93 Å, all at 2.97 Å and 73% at 5.08 Å", "energy_meV_per_magnetic_atom": -23}, {"order": "parallel spins", "energy_meV_per_magnetic_atom": 0}]}, "structure": {"cell": {"a": 10.132, "b": 5.845, "c": 14.361, "beta": 90.18}, "sites": [["Al", "4c", 0.0012, 0, 0.1281], ["Al", "4c", 0.1672, 0.4923, 0.4546], ["V", "2a", 0, 0.4973, 0], ["V", "2b", 0, 0.9888, 0.5], ["V", "4c", 0.0867, 0.2508, 0.667], ["V", "4c", 0.0886, 0.7361, 0.669], ["V", "4c", 0.1656, 0.5052, 0.8279], ["V", "4c", 0.1663, 0.9923, 0.3325], ["V", "4c", 0.2499, 0.2486, 0.9987], ["O", "4c", 0.0024, 0.995, 0.253], ["O", "4c", 0.0146, 0.4923, 0.7398], ["O", "4c", 0.0783, 0.7428, 0.4186], ["O", "4c", 0.08, 0.2369, 0.4182], ["O", "4c", 0.0828, 0.747, 0.9138], ["O", "4c", 0.0837, 0.2503, 0.9138], ["O", "4c", 0.1654, 0.9929, 0.5846], ["O", "4c", 0.1668, 0.4974, 0.063], ["O", "4c", 0.1674, 0.999, 0.0848], ["O", "4c", 0.1735, 0.4935, 0.5792], ["O", "4c", 0.2416, 0.2765, 0.7409], ["O", "4c", 0.2425, 0.724, 0.7434]], "relaxed_in": "r²SCAN+U (U = 1 eV on V)", "starting_structure": "a calculated one from the Materials Project"}, "ground_state": {"method": "r²SCAN+U", "program": "dft", "energy_above_hull_meV_per_atom": 76}, "notes_on_the_results": {"notes": ["By their coarse meshes of k-points, the list's energies can be several meV off.", "The crystal's relaxation began in space group P-3m1 with 40 atoms in the primitive cell, and didn't keep that symmetry.", "The magnetic order is undecided, since the lowest states are too close to rank with confidence. One of them has a net moment of 1.0 μB per formula unit, and the values are for another. Spins are parallel out to 2.76 Å, and opposed in all of the V3–V4 pairs at 2.84 Å and in all of the V3–V5 pairs at 2.86 Å.", "This is the lowest state found from 91 collinear starts. The list's distances and energies, per V, are from rougher runs with fewer k-points, on the structure relaxed from parallel spins. With the two compared states relaxed and with the full k-points, this state lies 44 meV per V below parallel spins. The order that is lowest in the list ends 0.8 meV per V above this one. The gap depends on the order: in r²SCAN+U and on the same k-points, another state, with a net moment of 1.0 μB per formula unit, has a gap that is 0.06 eV wider. The list leaves out further states, from −25 up.", "The electrons with a U may settle in several states, and this is the lowest that a search found in this cell. The orbitals with a U have less symmetry than the starting structure, and the atoms were free to follow. A run that starts from free atoms' orbitals, with high parallel spins, ends instead in a metal. That lies 10 meV per atom above the lowest state that a search of the orbitals finds, with both on a starting guess that a learned potential had relaxed and DFT hadn't."]}}